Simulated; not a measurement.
{"property": "core-level binding energies and their shifts (XPS)", "surface": "α-cristobalite SiO₂(101) with 4.9 single silanols per nm²", "species": "What this step leaves on the surface.", "step": "First ligand exchange, on α-cristobalite SiO₂(101) with 4.9 single silanols per nm²: V(NMe₂)₄ binds at O–H and loses NMe₂ as HNMe₂", "equation": "O–H* + V(NMe₂)₄ → O–V(NMe₂)₃* + HNMe₂", "notation": "A star marks what is bound to the surface. NMe₂ is dimethylamido.", "molecules": ["V(NMe₂)₄, tetrakis(dimethylamido)vanadium", "HNMe₂, dimethylamine"], "structure_from": "r²SCAN+rVV10 in our DFT code relaxed it, after a search with a learned potential. In that functional the step's energy is -1.29 eV, where a negative one is downhill. That doesn't show that the step occurs, and the product may have lower forms.", "series": ["Core levels after a step on several surfaces: V(NMe₂)₄ binds at X–H and loses NMe₂ as HNMe₂, changing the surface", "Core levels after a step on α-cristobalite SiO₂(101) with 4.9 single silanols per nm²: M(NMe₂)₄ binds at O–H and loses NMe₂ as HNMe₂, changing the central atom M", "Core levels after a step on α-cristobalite SiO₂(101) with 4.9 single silanols per nm²: VL₄ binds at O–H and loses L as HL, changing the ligand L"], "slab": "The slab was cut from the bulk crystal, with two sheets of tetrahedra. Its lowest layers are held at the bulk's places, and their cut bonds are capped with H. Its top was annealed with the learned potential PET-MAD-S 1.6, and r²SCAN+rVV10 then chose among several forms. Here its cell has 64 O, 32 Si, 33 H, V, 6 C and 3 N in all, on 1.63 nm², which makes 0.61 of the added species per nm².", "definition": "A binding energy is the energy that takes one electron out of that atom's core shell, with the other electrons relaxed and the nuclei held, as in the main line of an X-ray photoelectron spectrum (XPS). It counts from the clean face's vacuum level, with the substrate's own lines held where they are on the clean face, as spectra are aligned in practice. A measured spectrum counts from the sample's Fermi level, and so lies several eV lower, so it's the distances between the lines here, the substrate's included, that compare with one. A shift is this line less the other, so that a positive one is a higher binding energy. Its initial-state part is the change in the depth of the shell's Kohn–Sham level without a hole, and its final-state part is the rest, which is negative where the hole is better screened. Satellites, multiplets and vibrations are left out.", "method": "Plane-wave PAW DFT in VASP 6.6.1, in r²SCAN, HSE06 and PBEsol, all on that one structure, with a cutoff of 450 eV, real-space projectors, Gaussian smearing of 0.05 eV, the Γ point, and the Coulomb kernel cut off across the vacuum. The PAW files are O, Si_GW, H, V_sv, C and N_GW. Each energy is the difference of two self-consistent total energies, with and without the hole (ΔSCF). The hole is spherical and has no spin, and the rest of the core is frozen. The runs are spin-polarised, with the total moment held at 1 μB. The electron leaves the slab. Our own classical correction turns the thin slab, with a hole in every cell, into a thick solid with one hole. It treats the hole as a charge in a layered dielectric (after Komsa and Pasquarello, Phys. Rev. Lett. 110, 095505, 2013), whose permittivity is the slab's own answer to a field in r²SCAN. With a hole the bands' fillings are held, with few or no empty bands, so VASP's warnings of too few bands and of their order are expected. The energy is minimised until a step gains under 3 meV, or for at most 21 steps (twice, if those still gain over 30), in PBEsol from the ground state's orbitals, and then in each other functional from the last one's. That aims at the state which grows out of the ground state, though where the hole pulls an empty level down, electrons can drift into it. Charges are Bader's, from critic2, and count the hole's own. They're only a rough guide to a shift, since a hole makes its atom's basin swell, and the border between two atoms of one element moves easily. So a species' gain of Bader electrons overstates what the hole draws from the slab, most of all where its atom is bonded to the surface. A bond here is a distance within about 0.4 Å of the sum of two covalent radii.", "scale": "The calculation gives only differences, so each functional is made to match one measured line of each element, which no shift depends on: V 2p3/2 at 512.1 eV from the Fermi level in vanadium (as given by the X-Ray Data Booklet), with HSE06 made to match r²SCAN on VOCl3 gas instead; N 1s at 405.52 eV in NH3 gas (as given by Jana and Herbert, 2023); C 1s at 290.84 eV in CH4 gas (as given by Wang and Chong, 2025); O 1s at 539.9 eV in H2O gas (as given by Ozaki et al., 2016); Si 2p3/2 at 107.1 eV in SiH4 gas (our estimate from the 107.3 eV that Ozaki et al., 2016 give for Si 2p, which we take for the doublet's centre). ", "known_errors": "Our lab check was on OH, water and small molecules on oxides, half of them on TiO₂. r²SCAN missed 14 measured shifts between two lines of one element in one sample by 0.30 eV on average, or 11% of their mean size (HSE06 by 0.31 eV and PBEsol by 0.29 eV), and by 1.1 at most, and had the right sign in 14 of the 14 of 0.2 eV or more. It missed 4 distances between lines of unlike elements by 0.34 eV on average, or 0.16% (HSE06 by 0.26 eV and PBEsol by 0.53 eV), and by 0.5 at most. That met our own marks. It had no case like this one, with such a species on this sort of substrate, so these values' errors may be larger. A transition metal's own line in a compound is less sure: r²SCAN missed 6 measured shifts of Ti, Cr, Fe and Co between gases by 0.45 eV on average, or 18% (HSE06 by 0.30 eV). The scale of V is set in a metallic crystal, and carries over to other materials less well. On such scales r²SCAN's binding energies of gases were off from measurements by -0.1 to +0.1 eV for Sn, -1.2 to -0.3 eV for Ti, -1.1 to -0.3 eV for Cr, +0.3 to +0.4 eV for Fe and +0.2 to +0.9 eV for Co (at most 0.3%), and no other element was tested. A distance between such a line and another element's has that error too, and shifts between like compounds should be surer. On the molecules by which we chose the PAW files, r²SCAN's shifts differed on average from those of all-electron PySCF, whose whole core relaxes, by 0.21 eV for V (5%; 2 molecules; 0.01 eV in the final-state part alone), 0.04 eV for N (1%; 8 molecules; 0.02 eV in the final-state part alone), 0.05 eV for C (1%; 10 molecules; 0.03 eV in the final-state part alone), 0.03 eV for O (2%; 8 molecules; 0.05 eV in the final-state part alone) and 0.18 eV for Si (7%; 6 molecules; 0.11 eV in the final-state part alone). In tests on a few insulators and semiconductors, a line moved by 0.03 eV on average and 0.16 at most with the holes twice as far apart, at the same coverage (21 holes, in PBEsol); by 0.03 eV on average and 0.10 at most with a thicker slab (9 holes, in PBEsol); by 0.01 eV on average and 0.08 at most with a finer k-mesh (15 holes, in PBEsol); by 0.03 eV on average and 0.13 at most with a cutoff of 600 eV and exact projectors (9 holes, in r²SCAN). Between our thin slabs of one compound, the distance of the substrate's own lines from each other varies by up to about 0.4 eV (0.7 in SrTiO₃). No shift of a surface species from a free molecule was checked against measurements, and such a one also has the error of the face's vacuum level. The lines are for this coverage, and include the field of the species in the other cells. In three PBEsol tests outside metals, a quarter of the coverage moved a line by 0.14 to 0.37 eV, or 14 to 27% of the species' change to the vacuum level. A line also depends on its structure: bonds 0.02 Å shorter moved one molecule's Hf 4f by 0.22 eV.", "substrate": {"about": "Its own lines are of a hole on one atom near the clean slab's middle, which is only 4 Å under its outermost atoms, moved by their initial-state shifts to the mean of that element's atoms there.", "binding_energy_eV": {"Si 2p3/2": {"r²SCAN": 108.64, "HSE06": 108.69, "PBEsol": 108.4}, "O 1s": {"r²SCAN": 537.97, "HSE06": 537.95, "PBEsol": 537.94}}, "electronic_permittivity_in_the_slab's_middle_in_r²SCAN": 2.2, "change_of_the_vacuum_level_from_the_clean_face's_in_r²SCAN_eV": -0.71}, "lines": [{"line": "V 2p3/2", "atom": "V1", "which_is": "V in C6H18N3V, bonded to 3 N, and to O of the surface", "atoms_like_it_with_itself": 1, "bond_lengths_ang": {"N": [1.84, 1.84, 1.9], "surface O": [1.83]}, "height_over_the_clean_face's_outermost_heavy_atom_ang": 1.5, "doubt": "The atom has a moment, so its measured line is split by the hole's spin, and this is only about the mean of those parts.", "binding_energy_eV": {"r²SCAN": 520.11, "HSE06": 519.78, "PBEsol": 519.87}, "shifts": [{"from": "free VOCl3's V bonded to O and 3 Cl", "eV": {"r²SCAN": -4.32, "HSE06": -4.65, "PBEsol": -4.05}, "initial-state_part_in_r²SCAN_eV": -3.19, "final-state_part_in_r²SCAN_eV": -1.13}], "in_r²SCAN": {"bader_charge_without_and_with_the_hole_e": [1.9, 1.65], "species'_gain_of_bader_electrons_with_the_hole": 0.21, "moment_without_and_with_the_hole_muB": [1.07, 1.79], "correction_for_the_hole's_images_already_included_eV": 2.26}}, {"line": "N 1s", "atom": "N2", "which_is": "N in C6H18N3V, bonded to 2 C and V", "atoms_like_it_with_itself": 3, "bond_lengths_ang": {"C": [1.45, 1.45], "V": [1.84]}, "height_over_the_clean_face's_outermost_heavy_atom_ang": 2.4, "binding_energy_eV": {"r²SCAN": 403.53, "HSE06": 403.58, "PBEsol": 403.69}, "shifts": [{"from": "free NH3's N bonded to 3 H", "eV": {"r²SCAN": -1.99, "HSE06": -1.94, "PBEsol": -1.83}, "initial-state_part_in_r²SCAN_eV": 1.06, "final-state_part_in_r²SCAN_eV": -3.05}], "in_r²SCAN": {"bader_charge_without_and_with_the_hole_e": [-1.22, -1.17], "species'_gain_of_bader_electrons_with_the_hole": 0.13, "range_of_the_like_atoms'_initial-state_shifts_from_this_one_eV": [0.0, 0.06], "correction_for_the_hole's_images_already_included_eV": 2.28}}, {"line": "C 1s", "atom": "C3", "which_is": "C in C6H18N3V, bonded to 3 H and N", "atoms_like_it_with_itself": 6, "bond_lengths_ang": {"H": [1.09, 1.1, 1.1], "N": [1.45]}, "height_over_the_clean_face's_outermost_heavy_atom_ang": 1.9, "binding_energy_eV": {"r²SCAN": 290.96, "HSE06": 290.99, "PBEsol": 290.9}, "shifts": [{"from": "free CH4's C bonded to 4 H", "eV": {"r²SCAN": 0.11, "HSE06": 0.15, "PBEsol": 0.06}, "initial-state_part_in_r²SCAN_eV": 1.7, "final-state_part_in_r²SCAN_eV": -1.59}], "in_r²SCAN": {"bader_charge_without_and_with_the_hole_e": [0.35, -0.78], "species'_gain_of_bader_electrons_with_the_hole": 0.08, "range_of_the_like_atoms'_initial-state_shifts_from_this_one_eV": [-0.07, 0.16], "correction_for_the_hole's_images_already_included_eV": 2.25}}, {"line": "O 1s", "atom": "O4", "which_is": "surface O bonded to Si, and to V of the species", "atoms_like_it_with_itself": 1, "bond_lengths_ang": {"Si": [1.59], "species V": [1.83]}, "height_over_the_clean_face's_outermost_heavy_atom_ang": -0.3, "binding_energy_eV": {"r²SCAN": 536.38, "HSE06": 536.38, "PBEsol": 536.42}, "shifts": [{"from": "the substrate's own line", "eV": {"r²SCAN": -1.59, "HSE06": -1.58, "PBEsol": -1.52}, "initial-state_part_in_r²SCAN_eV": -0.7, "final-state_part_in_r²SCAN_eV": -0.89}], "in_r²SCAN": {"bader_charge_without_and_with_the_hole_e": [-1.44, -0.84], "correction_for_the_hole's_images_already_included_eV": 2.12}}], "agreement_of_the_functionals": {"shifts_whose_sign_they_agree_on": 3, "shifts_whose_sign_they_disagree_on": 0, "other_shifts_within_0.1_eV_of_zero_in_one_or_more": 1, "their_mean_span": "0.23 eV, or 12% of the shifts' mean size"}, "clean_face's_top_atoms'_binding_energies_in_r²SCAN_eV": ["O bonded to H and Si, 0.3 Å deep: 538.52", "O bonded to 2 Si, 1.3 Å deep: 538.13", "O bonded to 2 Si, 1.9 Å deep: 538.04", "O bonded to 2 Si, 2.9 Å deep: 537.98"], "structure": {"about": "In Å, with z along the outward normal. The atoms with lines are numbered, and the rest of the species and the slab's nearest atoms follow.", "cell_ang": [[12.857, 0.0, 0.0], [-2.052, 12.692, 0.0], [0.0, 0.0, 23.0]], "atoms": ["V1 0.00 0.00 0.00", "N2 0.90 -1.28 0.97", "C3 2.06 -1.95 0.42", "O4 0.31 -0.09 -1.80", "C -2.80 0.63 0.25", "N -1.76 -0.37 0.39", "C -2.30 -1.70 0.57", "H -3.38 0.72 1.18", "H -3.49 0.38 -0.56", "H -2.37 1.61 0.03", "H -1.50 -2.43 0.65", "H -2.95 -1.98 -0.27", "H -2.91 -1.74 1.48", "C 0.62 -1.65 2.34", "H 1.96 -3.04 0.52", "H 2.16 -1.72 -0.64", "H 2.99 -1.65 0.94", "H 0.46 -2.74 2.43", "H -0.28 -1.15 2.70", "H 1.45 -1.39 3.00", "C 1.99 1.93 0.55", "N 0.54 1.73 0.59", "C -0.07 2.46 1.69", "H 2.44 1.30 -0.22", "H 2.45 1.68 1.51", "H 2.23 2.97 0.32", "H -1.14 2.26 1.74", "H 0.08 3.54 1.56", "H 0.38 2.17 2.65", "Si 0.21 -0.78 -3.23", "H 0.16 2.74 -0.79", "H 4.00 -0.85 -1.41", "H -2.18 3.26 -1.58", "O 4.04 0.11 -1.40", "O -3.12 3.19 -1.83", "O 0.83 0.25 -4.33", "O 1.06 -2.16 -3.28", "O -1.30 -1.21 -3.63", "O -3.79 -1.32 -2.76", "O -0.18 3.48 -1.37", "O -8.66 -3.21 -1.77", "O -5.36 -3.07 -1.44", "O -2.61 1.01 -3.32", "O 2.79 1.67 -3.18", "H -5.10 -4.00 -1.37", "Si 4.15 0.84 -2.85", "Si 1.61 1.67 -4.29", "Si -5.05 -2.33 -2.86", "Si -2.76 -0.54 -3.75", "Si -3.39 2.43 -3.26", "H -7.75 -3.22 -1.44"]}, "run_times": ["the ground state of a slab in VASP, in PBEsol and then r²SCAN and then HSE06, with its answer to a field (139 atoms): 3,420 s on 16 vCPUs (AMD EPYC).", "a core hole of a slab in VASP, in PBEsol and then r²SCAN and then HSE06, 4 runs (139 atoms): 1,823 to 3,623 s each on 16 vCPUs (AMD EPYC, Intel Xeon)."]}